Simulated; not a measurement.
{"formula": "TiCoIrPt", "space_group": "Pmmm", "property": "orbital make-up of the electronic states", "method": {"name": "r²SCAN, with Löwdin's projections of the states", "program": "our DFT code", "known_error": "In our tests on 61 crystals, our DFT code and VASP agreed within 0.05 eV on a centre and 1 point on a share nine times in ten, but another choice of orbitals often changes a share by 10 to 60% of itself, and typically moves a centre by 0.1 eV, or by 0.3 for an early metal's d and 0.7 for a metal's p."}, "notes": ["Our DFT code projects the states on free atoms' orbitals, made orthogonal by Löwdin's method, and our own script averages over energy, so counts and shares are approximate.", "A shell's centre is the mean energy of the middle 80% of its filled states, over all its element's atoms, and its marks are the means around their 10% and 90% points. Its count includes its share of the bonds, so a formally empty shell has one too.", "Energies are from the Fermi level, and states are counted down to −12 eV, or −17 for Ti 3d. A shell may have gaps between its marks, so its centre is a mean and needn't be a level. Weight in a distant band can pull a mark far out, and the centre too.", "Densities of states are of both spins, and are converged to about 5%, except beside narrow peaks and in dips. Those at the Fermi level are averaged over about 0.1 eV, so beside a steep edge they take in its tail.", "The rest of the states lies in shells that aren't named, such as most elements' outer s, or in no orbital, as between the atoms. Most metals' empty p shells aren't projected on, so their neighbours' counts and shares take in part of that weight.", "These states are calculated without spin–orbit coupling, which would split Ir 5d and Pt 5d.", "The remaining notes are on the crystal's structure and ground state.", "r²SCAN can give a metal moments that are too large, or that the real one lacks, and can choose the wrong order."], "values": {"filled_shells": {"Ti 3d": {"electrons_per_atom": 2.9, "centre_eV": -2.9, "lower_mark_eV": -5.8, "upper_mark_eV": -0.6}, "Co 3d": {"electrons_per_atom": 7.7, "centre_eV": -2.39, "lower_mark_eV": -4.8, "upper_mark_eV": -0.7}, "Ir 5d": {"electrons_per_atom": 8.0, "centre_eV": -3.27, "lower_mark_eV": -5.7, "upper_mark_eV": -1.1}, "Pt 5d": {"electrons_per_atom": 8.9, "centre_eV": -4.25, "lower_mark_eV": -6.0, "upper_mark_eV": -1.7}}, "states_at_the_fermi_level_per_eV_per_atom": 0.4, "mean_states_per_eV_per_atom_in_ranges_from_the_fermi_level": {"−1.5 to 0 eV": 0.94, "−0.3 to 0 eV": 0.43, "0 to 0.3 eV": 0.39, "0 to 1.5 eV": 0.74}, "shares_at_the_fermi_level_percent": {"Co 3d": 32, "Ti 3d": 26, "Ir 5d": 19, "Pt 5d": 10, "the rest": 14}, "states_at_the_fermi_level_per_eV_per_atom_of_its_element": {"Ti 3d": 0.41, "Co 3d": 0.51, "Ir 5d": 0.31, "Pt 5d": 0.16}}, "structure": {"cell": {"a": 3.671, "b": 3.872, "c": 3.886}, "sites": [["Ti", "1a", 0, 0, 0], ["Co", "1g", 0, 0.5, 0.5], ["Ir", "1f", 0.5, 0.5, 0], ["Pt", "1d", 0.5, 0, 0.5]], "relaxed_in": "r²SCAN", "starting_structure": "a calculated one from the Alexandria database"}, "ground_state": {"method": "r²SCAN", "program": "our DFT code", "energy_above_hull_meV_per_atom": 0, "magnetic_order": "antiferromagnetic"}, "notes_on_the_results": {"notes": ["Within 1.5 eV of the Fermi level the density of states, per eV and atom and averaged over about 0.1 eV, is highest (2.01) at the upper end of that range. Within 1.5 eV of the Fermi level it is lowest (0.39) at +0.25 eV."]}, "run_times": {"this_property": ["Our DFT code, r²SCAN single point with density of states (8 atoms, 490 k-points, 2,592-point k-mesh for the density of states, spin-polarised): 70 s on 16 vCPUs (AMD EPYC)."]}}